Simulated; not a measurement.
{"formula": "Cs2Sr2BiP", "space_group": "P4mm", "property": "band gap", "method": {"name": "HSE06, without phonons or spin–orbit coupling, but for the values that name the coupling", "program": "dft", "known_error": "In our tests on 56 compounds of Tl, Pb or Bi, HSE06 without spin–orbit coupling missed the measured gap by 0.5 eV on average, and was usually too wide."}, "notes": ["The change that spin–orbit coupling makes to the gap is from HSE06 made self-consistent with it.", "In our tests on 16 gaps under 4 eV, HSE06 with the coupling was 0.2 eV narrower than measured on average, and it can be 1 eV narrower in an ionic crystal."], "values": {"band_gap_eV": 1.59, "gap_type": "direct", "valence_top_at": "Γ", "conduction_bottom_at": "Γ", "least_direct_gap_eV": 1.59, "band_gap_with_spin_orbit_eV": 1.16, "least_direct_gap_with_spin_orbit_eV": 1.16}, "structure": {"cell": {"a": 5.513, "c": 8.573}, "sites": [["Cs", "1a", 0, 0, 0], ["Cs", "1b", 0.5, 0.5, 0.2484], ["Sr", "2c", 0.5, 0, 0.6511], ["Bi", "1a", 0, 0, 0.4305], ["P", "1b", 0.5, 0.5, 0.8115]], "relaxed_in": "r²SCAN+rVV10", "starting_structure": "a calculated one from the Open Quantum Materials Database"}, "ground_state": {"method": "r²SCAN+rVV10", "program": "dft", "energy_above_hull_meV_per_atom": 36, "band_gap_eV": 1.4, "band_gap_with_spin_orbit_eV": 1.03, "magnetic_order": "none"}, "run_times": {"this_property": ["HSE06 single point, 2 runs (6 atoms): 14 s (18 k-points) and 16 s (64 k-points) on 16 vCPUs (Intel Xeon).", "HSE06+SOC single point (6 atoms, 18 k-points): 12 s on 16 vCPUs (AMD EPYC).", "Together these used 11 vCPU-minutes."]}}